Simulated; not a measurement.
{"formula": "LiScVF6", "space_group": "P4_2nm", "property": "band gap", "method": {"name": "HSE06, without phonons or spin–orbit coupling", "program": "dft", "known_error": "In our tests on 44 magnetic insulators of 3d metals, HSE06 missed the measured gap, mostly an edge of absorption, by 0.7 eV on average, and was usually too wide."}, "notes": ["Excitations within a partly filled d shell can absorb light far below this gap.", "The remaining notes are on the crystal's structure and ground state.", "r²SCAN+U can choose the wrong magnetic order, or give one to a crystal that really has none."], "caution": "The crystal's structure or ground state is in some doubt; see the notes after the results.", "values": {"band_gap_eV": 3.71, "gap_type": "direct", "valence_top_at": "Γ", "conduction_bottom_at": "Γ", "least_direct_gap_eV": 3.71, "sizes_of_the_largest_moments_within_atomic_spheres_μB": {"V": 2.27}}, "structure": {"cell": {"a": 4.771, "c": 9.406}, "sites": [["Li", "2a", 0, 0, 0], ["Sc", "2a", 0, 0, 0.3343], ["V", "2a", 0, 0, 0.6684], ["F", "4c", 0.1934, 0.1934, 0.1706], ["F", "4c", 0.1985, 0.1985, 0.4963], ["F", "4c", 0.2001, 0.2001, 0.8364]], "relaxed_in": "r²SCAN+U (U = 1 eV on V)", "starting_structure": "a calculated one from the Alexandria database"}, "ground_state": {"method": "r²SCAN+U", "program": "dft", "energy_above_hull_meV_per_atom": 10, "band_gap_eV": 2.38, "magnetic_order": "ferromagnetic", "kind_of_order_is_decided_in_this_method": false}, "notes_on_the_results": {"notes": ["Both edges belong to the majority spin.", "The remaining notes are on the crystal's structure and ground state.", "The crystal lies 10 meV per atom above another structure of this formula, one built by analogy with a form of LiMnVF₆, in space group P321.", "The magnetic order is undecided, since the lowest states are too close to rank with confidence.", "The gap depends on the order: in r²SCAN+U and on the same k-points, another state, with opposed spins and no net moment, has a gap that is 0.06 eV wider."]}, "run_times": {"this_property": ["HSE06 single point with band energies (18 atoms, 75 k-points, bands at 5 k-points, spin-polarised): 30 s on 16 vCPUs (AMD EPYC)."]}}